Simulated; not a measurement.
{"formula": "TaCoP", "space_group": "P2_1/m", "property": "magnetic ground state among collinear orders", "method": {"name": "r²SCAN", "program": "dft", "known_error": "On metals of V to Ni other than oxides and halides in our tests, it told rightly whether a magnet has a net moment or is an antiferromagnet in 82 of 96, made strong magnets' net moments 14% too large on average, and gave moments to 13 of 22 that have no magnetic order. Its competing phases and elements may have used any of our builds. Put on one zero, their energies agreed within 0.13 meV per atom in nine of ten, but about one magnetic run in fifty ended in another state."}, "notes": ["The moments are spins alone, and a site's is that within a sphere whose radius is about 0.4 of its atom's shortest bond.", "A label such as Co1 counts that element's sites, in the structure's order.", "The values with spin–orbit coupling rest on a further run, with no atom moved and the spins started along c. All the others leave it out.", "The polarisation is averaged over about 0.1 eV.", "Moments that are too large can reverse the polarisation's sign, as they do in iron.", "r²SCAN puts the magnetic metals Cr, Fe and Co too low in energy beside many of their compounds, so one that has been made can seem unstable, most of all where that element is among its competing phases.", "In our tests r²SCAN made most magnetic metals' net moments too large, a few by over half. A weak moment can be several times too large, and even a large one may not be real."], "caution": "Some of these results are doubtful; see the notes after them.", "values": {"magnetic_order": "ferromagnetic", "kind_of_order_is_decided_in_this_method": false, "net_moment_μB_per_formula_unit": 0.12, "magnetisation_T": 0.038, "site_moments_μB": {"Co1": 0.06, "Co2": 0.03, "Co3": 0.29}, "spin_polarisation_at_fermi_level_percent": 5, "with_spin_orbit": {"sizes_of_spin_moments_μB": {"Co": {"from": 0.03, "to": 0.25}}, "net_spin_moment_μB_per_formula_unit": 0.1}, "without_it_on_the_same_k_points": {"sizes_of_spin_moments_μB": {"Co": {"from": 0.03, "to": 0.24}}, "net_spin_moment_μB_per_formula_unit": 0.1}, "list_of_orders": [{"order": "parallel spins", "energy_meV_per_magnetic_atom": 0}, {"order": "spins opposed in all of the Co3–Co3 pairs at 9.80 Å", "energy_meV_per_magnetic_atom": 0.1}, {"order": "no moments", "energy_meV_per_magnetic_atom": 1.2}]}, "structure": {"cell": {"a": 6.041, "b": 3.59, "c": 10.394, "beta": 90.39}, "sites": [["Ta", "2e", 0.026, 0.25, 0.1155], ["Ta", "2e", 0.1482, 0.25, 0.4225], ["Ta", "2e", 0.5274, 0.25, 0.2116], ["Co", "2e", 0.1339, 0.25, 0.704], ["Co", "2e", 0.5126, 0.25, 0.5872], ["Co", "2e", 0.6461, 0.25, 0.9562], ["P", "2e", 0.275, 0.25, 0.9183], ["P", "2e", 0.7264, 0.25, 0.4129], ["P", "2e", 0.7717, 0.25, 0.7484]], "relaxed_in": "r²SCAN", "starting_structure": "a calculated one from the Alexandria database"}, "ground_state": {"method": "r²SCAN", "program": "dft", "energy_above_hull_meV_per_atom": 40}, "notes_on_the_results": {"notes": ["By their coarse meshes of k-points, the list's energies can be several meV off.", "The crystal lies 40 meV per atom above another structure of this formula, one from the Materials Project in space group Pnma.", "The magnetic order is undecided, since the lowest states are too close to rank with confidence. The values are for one of them. DFT often gives a metal weak moments that the real one lacks, so this one's may not be real.", "No state is clearly lower than this one, of those found from 12 collinear starts. The list's distances and energies, per magnetic atom, are from rougher runs with fewer k-points, on the structure relaxed from parallel spins. With the full k-points, and relaxed only where that promised a gain, the best other state lies 0.2 meV per magnetic atom lower. That is so slight that parallel spins are shown by convention. The atoms that count as magnetic here are 1/3 of the Co."]}}